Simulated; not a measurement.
{"material": "amorphous Nb₀.₇B₀.₃O₂.₂ on Si", "family": "amorphous insulators on silicon, germanium and other cubic channels", "design": {"channel": "Si", "host": "Nb", "guest": "B", "share": 0.3, "nitrogen": 0}, "what": "one periodic stack of amorphous Nb₀.₇B₀.₃O₂.₂ and Si(001), with two interfaces", "formula": "Nb25B11O95Si88", "method": "A stack is periodic, with two abrupt interfaces on Si(001), and has no native oxide, interlayer, hydrogen or fixed charge. The insulator has just enough extra anions to take the electrons of the faces' cut bonds. The insulator was melted and quenched between the faces by the learned potential PET-MAD, with every mass set to 25 u, under restraints that keep the channel whole, its back bonds free of anions, the anions apart and the film unpolarised. Then r²SCAN relaxed it for up to about eight steps at one k-point, with the channel's inner planes held, and lined up the two sides by the potentials at their atoms. The insulator's edges are medians over 6 cells of the glass alone, which PET-MAD quenched and r²SCAN relaxed. They are from PBE0 with 1/ε∞ of exact exchange, in one snapshot of PET-MAD's zero-point and 300 K vibrations. The channel's edges are HSE06's at r²SCAN's lattice, with the valence edge raised as spin–orbit coupling raises r²SCAN's. The code is our DFT code, but for the channel's lattice and spin–orbit shift and the glass's ε∞, which are VASP's.", "check_against_measurements": {"summary": "This method failed its check, against internal photoemission from one group on 12 channels and photoemission from seven groups on silicon. Between channels, a change in the insulator's conduction edge over the channel's valence edge was 0.68 eV off (root mean square), where 0.5 was allowed and predicting no change gives 0.70. A change of insulator was 0.69 eV off for electrons, against 0.64, and 0.87 for holes, against 0.92. Without silica, both were about twice as far off as predicting no change. Against internal photoemission, the conduction edges of insulators other than silica lay 0.5 eV too low on silicon, on average, and 0.5 eV too high on germanium. Barriers for holes were 0.7 eV too high on average, and Al₂O₃'s and HfO₂'s on silicon 0.9 to 2.3 eV too high. Nine of the alloy channels weren't compared, SiGe among them. The channel's gap, which the barrier for electrons subtracts, is unchecked, as are the density, the permittivity and the bonds.", "properties": {}}, "caveats": ["The potential feels no long-range field, and it sets where the ions near the interface end up, and so the interface's dipole. Melting eight pairs again in r²SCAN moved their mean barriers by up to 0.7 eV, and the standard errors leave that out.", "A stack has a gap if r²SCAN gives it over 0.3 eV at its one k-point. The others are averaged in, and the mean is unsound if they are the majority.", "By our own rule, a cell is partly crystallised if its cations' strongest Bragg peak is over half a perfect crystal's. Glassy ones have 0.15 to 0.4 of it, and some lie between.", "The hybrid's gaps of these glasses can miss those of real films by about 2 eV either way. Silica's is 9.9 eV against a measured 8.9 (Afanas'ev and Stesmans, 2000)."], "this_stack": {"electron_barrier_ev": null, "hole_barrier_ev": null, "r2scan_gap_at_one_k_point_ev": 0.05}, "mean_of_all_stacks": {"electron_barrier_ev": null, "hole_barrier_ev": null, "percent_with_a_gap": 40.0}, "partly_crystallised": false, "strongest_bragg_peak_of_the_cations": 0.218, "mean_atom_of_the_channel_faces": {"bonds_to_insulator_anions": 2.0, "bonds_to_insulator_cations": 0.0, "bonds_along_the_face": 0.0, "share_with_under_four_bonds": 0.0}, "largest_force_left_ev_angstrom": 0.168, "quench_ps": 14.1, "structure_from_learned_potential": {"lattice_angstrom": [[10.88, 0.0, 0.0], [0.0, 10.88, 0.0], [0.0, 0.0, 36.166]], "sites_fractional": [["Si", 0.9734, 0.9716, 0.3767], ["Si", 0.2748, 0.2691, 0.3772], ["Si", 0.0154, 0.5319, 0.3781], ["Si", 0.2317, 0.7275, 0.3767], ["Si", 0.5189, 0.0138, 0.3767], ["Si", 0.714, 0.23, 0.3777], ["Si", 0.4866, 0.4676, 0.3762], ["Si", 0.7778, 0.7578, 0.376], ["Si", 0.1225, 0.3769, 0.3426], ["Si", 0.3761, 0.1229, 0.3391], ["Si", 0.1239, 0.872, 0.3394], ["Si", 0.377, 0.6187, 0.3407], ["Si", 0.6197, 0.3657, 0.3354], ["Si", 0.8688, 0.1245, 0.342], ["Si", 0.6283, 0.8694, 0.3406], ["Si", 0.8821, 0.627, 0.3353], ["Si", 0.9981, 0.2498, 0.3038], ["Si", 0.2486, 0.9991, 0.302], ["Si", 0.0032, 0.7528, 0.2992], ["Si", 0.2483, 0.4977, 0.3022], ["Si", 0.4951, 0.2448, 0.2991], ["Si", 0.7491, 0.9988, 0.3019], ["Si", 0.4993, 0.748, 0.3026], ["Si", 0.7496, 0.4982, 0.3011], ["Si", 0.125, 0.125, 0.2632], ["Si", 0.375, 0.375, 0.2632], ["Si", 0.125, 0.625, 0.2632], ["Si", 0.375, 0.875, 0.2632], ["Si", 0.625, 0.125, 0.2632], ["Si", 0.875, 0.375, 0.2632], ["Si", 0.625, 0.625, 0.2632], ["Si", 0.875, 0.875, 0.2632], ["Si", 0.0, 0.0, 0.2256], ["Si", 0.25, 0.25, 0.2256], ["Si", 0.0, 0.5, 0.2256], ["Si", 0.25, 0.75, 0.2256], ["Si", 0.5, 0.0, 0.2256], ["Si", 0.75, 0.25, 0.2256], ["Si", 0.5, 0.5, 0.2256], ["Si", 0.75, 0.75, 0.2256], ["Si", 0.125, 0.375, 0.188], ["Si", 0.375, 0.125, 0.188], ["Si", 0.125, 0.875, 0.188], ["Si", 0.375, 0.625, 0.188], ["Si", 0.625, 0.375, 0.188], ["Si", 0.875, 0.125, 0.188], ["Si", 0.625, 0.875, 0.188], ["Si", 0.875, 0.625, 0.188], ["Si", 0.0, 0.25, 0.1504], ["Si", 0.25, 0.0, 0.1504], ["Si", 0.0, 0.75, 0.1504], ["Si", 0.25, 0.5, 0.1504], ["Si", 0.5, 0.25, 0.1504], ["Si", 0.75, 0.0, 0.1504], ["Si", 0.5, 0.75, 0.1504], ["Si", 0.75, 0.5, 0.1504], ["Si", 0.125, 0.125, 0.1128], ["Si", 0.375, 0.375, 0.1128], ["Si", 0.125, 0.625, 0.1128], ["Si", 0.375, 0.875, 0.1128], ["Si", 0.625, 0.125, 0.1128], ["Si", 0.875, 0.375, 0.1128], ["Si", 0.625, 0.625, 0.1128], ["Si", 0.875, 0.875, 0.1128], ["Si", 0.9957, 0.0021, 0.075], ["Si", 0.2466, 0.2561, 0.0749], ["Si", 0.9973, 0.5019, 0.0744], ["Si", 0.2489, 0.7503, 0.0752], ["Si", 0.4968, 0.0028, 0.0756], ["Si", 0.7479, 0.2539, 0.0744], ["Si", 0.4971, 0.5003, 0.074], ["Si", 0.7512, 0.7505, 0.075], ["Si", 0.1189, 0.3784, 0.0362], ["Si", 0.3762, 0.1335, 0.0385], ["Si", 0.1234, 0.8748, 0.0386], ["Si", 0.3684, 0.6261, 0.0365], ["Si", 0.624, 0.3772, 0.0356], ["Si", 0.8669, 0.125, 0.0369], ["Si", 0.6265, 0.8818, 0.0392], ["Si", 0.8739, 0.6244, 0.0359], ["Si", 0.0132, 0.2274, 0.0008], ["Si", 0.2287, 0.0259, 0.0051], ["Si", 0.9739, 0.7784, 0.0013], ["Si", 0.2392, 0.5054, 0.9975], ["Si", 0.5204, 0.2306, 0.9986], ["Si", 0.7297, 0.0151, 0.998], ["Si", 0.5211, 0.7368, 0.0046], ["Si", 0.7259, 0.5238, 0.9978], ["O", 0.4354, 0.9577, 0.8949], ["O", 0.9885, 0.0037, 0.9298], ["O", 0.0021, 0.7569, 0.9562], ["Nb", 0.487, 0.3325, 0.6919], ["O", 0.6171, 0.2742, 0.673], ["B", 0.5274, 0.1801, 0.7691], ["Nb", 0.1965, 0.2022, 0.8313], ["O", 0.7643, 0.8405, 0.7339], ["O", 0.3497, 0.1421, 0.8562], ["O", 0.3554, 0.3599, 0.9088], ["O", 0.1258, 0.6292, 0.3904], ["B", 0.2567, 0.409, 0.8911], ["O", 0.2067, 0.0864, 0.7288], ["B", 0.6081, 0.8745, 0.6424], ["O", 0.0267, 0.226, 0.4676], ["O", 0.2066, 0.5203, 0.9008], ["O", 0.2534, 0.0483, 0.8004], ["Nb", 0.4467, 0.5394, 0.5488], ["B", 0.9684, 0.2223, 0.7726], ["O", 0.5297, 0.5681, 0.9227], ["O", 0.3757, 0.6208, 0.5121], ["O", 0.0001, 0.2179, 0.7355], ["O", 0.9665, 0.2534, 0.9587], ["O", 0.2579, 0.7563, 0.9194], ["O", 0.8459, 0.2322, 0.781], ["Nb", 0.0431, 0.0962, 0.7007], ["O", 0.174, 0.4613, 0.777], ["O", 0.4782, 0.0969, 0.7929], ["O", 0.9716, 0.6882, 0.762], ["O", 0.3237, 0.4171, 0.9722], ["O", 0.1899, 0.0235, 0.4901], ["O", 0.7475, 0.4642, 0.8757], ["Nb", 0.4161, 0.9724, 0.5835], ["O", 0.6171, 0.1199, 0.3904], ["B", 0.4658, 0.5139, 0.7561], ["B", 0.3935, 0.852, 0.4294], ["O", 0.9557, 0.2834, 0.88], ["O", 0.6323, 0.2423, 0.7764], ["O", 0.4537, 0.9477, 0.4123], ["O", 0.3927, 0.6092, 0.5975], ["O", 0.202, 0.3466, 0.8617], ["O", 0.9276, 0.4954, 0.412], ["Nb", 0.2788, 0.9103, 0.6638], ["Nb", 0.3693, 0.8741, 0.9332], ["O", 0.2192, 0.6968, 0.7554], ["Nb", 0.4336, 0.6466, 0.6452], ["O", 0.0528, 0.2202, 0.8003], ["O", 0.1211, 0.9298, 0.6738], ["O", 0.388, 0.485, 0.7841], ["Nb", 0.6825, 0.5875, 0.9128], ["O", 0.373, 0.9262, 0.7104], ["B", 0.2529, 0.0718, 0.5189], ["O", 0.6583, 0.7054, 0.8708], ["O", 0.1405, 0.1829, 0.6641], ["O", 0.4605, 0.1831, 0.7356], ["O", 0.3276, 0.8515, 0.6159], ["O", 0.032, 0.0208, 0.4156], ["O", 0.2731, 0.0169, 0.5523], ["O", 0.5575, 0.9153, 0.8359], ["O", 0.9705, 0.5582, 0.9025], ["Nb", 0.5224, 0.7676, 0.5063], ["O", 0.7499, 0.3171, 0.4118], ["O", 0.3246, 0.7264, 0.6809], ["O", 0.6205, 0.6311, 0.9955], ["Nb", 0.0319, 0.1638, 0.9157], ["O", 0.4713, 0.143, 0.5783], ["O", 0.6879, 0.9259, 0.6665], ["O", 0.4743, 0.273, 0.9572], ["Nb", 0.1113, 0.6509, 0.9221], ["O", 0.39, 0.8792, 0.7763], ["Nb", 0.7478, 0.4958, 0.4264], ["O", 0.1218, 0.1243, 0.996], ["Nb", 0.1223, 0.1198, 0.449], ["Nb", 0.3582, 0.7578, 0.7399], ["B", 0.3844, 0.3521, 0.9455], ["O", 0.7415, 0.6725, 0.4103], ["O", 0.4798, 0.6374, 0.7462], ["O", 0.3395, 0.2707, 0.6685], ["O", 0.1011, 0.0639, 0.8611], ["O", 0.8059, 0.9114, 0.8822], ["O", 0.4827, 0.8017, 0.9649], ["Nb", 0.7907, 0.9839, 0.7055], ["Nb", 0.4097, 0.2667, 0.5473], ["O", 0.483, 0.8891, 0.5444], ["O", 0.1298, 0.6969, 0.8283], ["O", 0.6198, 0.1228, 0.9937], ["O", 0.7584, 0.4919, 0.9555], ["O", 0.3161, 0.0709, 0.6431], ["O", 0.4254, 0.8194, 0.4644], ["Nb", 0.4011, 0.9913, 0.8387], ["O", 0.377, 0.372, 0.3889], ["O", 0.2978, 0.792, 0.4124], ["O", 0.5696, 0.5015, 0.4113], ["O", 0.7335, 0.1134, 0.7347], ["O", 0.4684, 0.4978, 0.665], ["O", 0.9003, 0.0738, 0.6723], ["O", 0.8022, 0.7328, 0.8116], ["O", 0.041, 0.796, 0.8884], ["O", 0.5699, 0.7526, 0.6477], ["Nb", 0.1047, 0.886, 0.8489], ["O", 0.8731, 0.8674, 0.3886], ["O", 0.5229, 0.4294, 0.735], ["O", 0.5796, 0.6419, 0.546], ["O", 0.2859, 0.9766, 0.9657], ["O", 0.2298, 0.2026, 0.4155], ["O", 0.3065, 0.1875, 0.5122], ["O", 0.1513, 0.5903, 0.9709], ["B", 0.2638, 0.1792, 0.6579], ["O", 0.5177, 0.3827, 0.5285], ["Nb", 0.913, 0.4441, 0.8683], ["Nb", 0.7124, 0.8419, 0.8444], ["B", 0.285, 0.4102, 0.7849], ["O", 0.7376, 0.4988, 0.4732], ["O", 0.1852, 0.1871, 0.9237], ["Nb", 0.3433, 0.0454, 0.7546], ["O", 0.9647, 0.4944, 0.8214], ["O", 0.6655, 0.7961, 0.4901], ["O", 0.2779, 0.8734, 0.8488], ["O", 0.2943, 0.2888, 0.7937], ["O", 0.3331, 0.3883, 0.5714], ["O", 0.7649, 0.734, 0.9344], ["O", 0.0206, 0.8988, 0.8047], ["O", 0.5555, 0.9414, 0.6154], ["B", 0.7411, 0.196, 0.764], ["Nb", 0.8736, 0.8449, 0.7768], ["O", 0.7388, 0.9906, 0.9524], ["Nb", 0.8565, 0.8793, 0.934], ["Nb", 0.0754, 0.6008, 0.7919], ["O", 0.869, 0.8837, 0.9933], ["O", 0.9534, 0.9693, 0.7322], ["O", 0.7811, 0.9576, 0.8032]]}, "structure_after_r2scan": {"lattice_angstrom": [[10.88, 0.0, 0.0], [0.0, 10.88, 0.0], [0.0, 0.0, 36.166]], "sites_fractional": [["Si", 0.9735, 0.9722, 0.3762], ["Si", 0.2753, 0.2743, 0.3755], ["Si", 0.0165, 0.5345, 0.3772], ["Si", 0.2324, 0.7291, 0.376], ["Si", 0.5189, 0.0163, 0.3762], ["Si", 0.7144, 0.2313, 0.3771], ["Si", 0.4882, 0.4701, 0.3755], ["Si", 0.778, 0.7593, 0.3747], ["Si", 0.1221, 0.3796, 0.3418], ["Si", 0.3757, 0.1243, 0.339], ["Si", 0.1246, 0.8738, 0.3393], ["Si", 0.3781, 0.6209, 0.3405], ["Si", 0.6208, 0.3674, 0.3351], ["Si", 0.8698, 0.1259, 0.342], ["Si", 0.6273, 0.871, 0.3404], ["Si", 0.8828, 0.6286, 0.3346], ["Si", 0.9986, 0.2502, 0.3033], ["Si", 0.2493, 0.9998, 0.3017], ["Si", 0.0045, 0.754, 0.2989], ["Si", 0.2495, 0.4993, 0.3019], ["Si", 0.4959, 0.2456, 0.299], ["Si", 0.7496, 0.9996, 0.302], ["Si", 0.4997, 0.7492, 0.3022], ["Si", 0.7505, 0.4989, 0.3008], ["Si", 0.125, 0.125, 0.2632], ["Si", 0.375, 0.375, 0.2632], ["Si", 0.125, 0.625, 0.2632], ["Si", 0.375, 0.875, 0.2632], ["Si", 0.625, 0.125, 0.2632], ["Si", 0.875, 0.375, 0.2632], ["Si", 0.625, 0.625, 0.2632], ["Si", 0.875, 0.875, 0.2632], ["Si", 0.0, 0.0, 0.2256], ["Si", 0.25, 0.25, 0.2256], ["Si", 0.0, 0.5, 0.2256], ["Si", 0.25, 0.75, 0.2256], ["Si", 0.5, 0.0, 0.2256], ["Si", 0.75, 0.25, 0.2256], ["Si", 0.5, 0.5, 0.2256], ["Si", 0.75, 0.75, 0.2256], ["Si", 0.125, 0.375, 0.188], ["Si", 0.375, 0.125, 0.188], ["Si", 0.125, 0.875, 0.188], ["Si", 0.375, 0.625, 0.188], ["Si", 0.625, 0.375, 0.188], ["Si", 0.875, 0.125, 0.188], ["Si", 0.625, 0.875, 0.188], ["Si", 0.875, 0.625, 0.188], ["Si", 0.0, 0.25, 0.1504], ["Si", 0.25, 0.0, 0.1504], ["Si", 0.0, 0.75, 0.1504], ["Si", 0.25, 0.5, 0.1504], ["Si", 0.5, 0.25, 0.1504], ["Si", 0.75, 0.0, 0.1504], ["Si", 0.5, 0.75, 0.1504], ["Si", 0.75, 0.5, 0.1504], ["Si", 0.125, 0.125, 0.1128], ["Si", 0.375, 0.375, 0.1128], ["Si", 0.125, 0.625, 0.1128], ["Si", 0.375, 0.875, 0.1128], ["Si", 0.625, 0.125, 0.1128], ["Si", 0.875, 0.375, 0.1128], ["Si", 0.625, 0.625, 0.1128], ["Si", 0.875, 0.875, 0.1128], ["Si", 0.9982, 0.9986, 0.0749], ["Si", 0.2489, 0.254, 0.0753], ["Si", 0.9994, 0.5003, 0.0746], ["Si", 0.2515, 0.7483, 0.0753], ["Si", 0.4985, 0.0012, 0.0755], ["Si", 0.7494, 0.2519, 0.0747], ["Si", 0.4989, 0.4988, 0.074], ["Si", 0.7549, 0.7483, 0.0749], ["Si", 0.1231, 0.3772, 0.0366], ["Si", 0.3779, 0.1331, 0.0384], ["Si", 0.1287, 0.8726, 0.038], ["Si", 0.3711, 0.6248, 0.0361], ["Si", 0.6266, 0.3759, 0.0357], ["Si", 0.8692, 0.1221, 0.0372], ["Si", 0.6302, 0.8796, 0.0394], ["Si", 0.8791, 0.6224, 0.0351], ["Si", 0.0175, 0.2255, 0.0028], ["Si", 0.2309, 0.0261, 0.0051], ["Si", 0.9843, 0.7726, 0.0004], ["Si", 0.2447, 0.501, 0.9977], ["Si", 0.522, 0.2307, 0.9992], ["Si", 0.7277, 0.017, 0.9987], ["Si", 0.5272, 0.733, 0.0053], ["Si", 0.7301, 0.5213, 0.9984], ["O", 0.4522, 0.9605, 0.8965], ["O", 0.9899, 0.0012, 0.9252], ["O", 0.0122, 0.755, 0.9543], ["Nb", 0.5213, 0.301, 0.6908], ["O", 0.6476, 0.2302, 0.6731], ["B", 0.5487, 0.1572, 0.7692], ["Nb", 0.2188, 0.1909, 0.8318], ["O", 0.7816, 0.8317, 0.7313], ["O", 0.3737, 0.1418, 0.855], ["O", 0.3636, 0.3572, 0.9083], ["O", 0.1265, 0.6316, 0.3901], ["B", 0.2687, 0.4065, 0.8891], ["O", 0.2226, 0.059, 0.7308], ["B", 0.6178, 0.858, 0.6451], ["O", 0.0189, 0.234, 0.4647], ["O", 0.2195, 0.52, 0.8977], ["O", 0.2803, 0.0265, 0.8008], ["Nb", 0.5011, 0.5302, 0.5461], ["B", 0.9898, 0.2086, 0.7729], ["O", 0.5426, 0.563, 0.9202], ["O", 0.4216, 0.601, 0.5079], ["O", 0.0208, 0.2018, 0.7358], ["O", 0.9681, 0.2581, 0.9609], ["O", 0.2715, 0.7542, 0.9222], ["O", 0.8671, 0.2212, 0.7817], ["Nb", 0.066, 0.0797, 0.7013], ["O", 0.1885, 0.4416, 0.7735], ["O", 0.4985, 0.0727, 0.7924], ["O", 0.9897, 0.6746, 0.7597], ["O", 0.3276, 0.4142, 0.9715], ["O", 0.2015, 0.0506, 0.4886], ["O", 0.7658, 0.4555, 0.8749], ["Nb", 0.4236, 0.962, 0.581], ["O", 0.6168, 0.122, 0.3901], ["B", 0.4863, 0.4917, 0.7483], ["B", 0.392, 0.8565, 0.429], ["O", 0.9699, 0.2766, 0.8797], ["O", 0.6519, 0.2204, 0.7782], ["O", 0.4546, 0.951, 0.4125], ["O", 0.4502, 0.5991, 0.5965], ["O", 0.2182, 0.3429, 0.8592], ["O", 0.9289, 0.4972, 0.4111], ["Nb", 0.2925, 0.889, 0.6568], ["Nb", 0.3805, 0.8764, 0.9347], ["O", 0.2336, 0.6747, 0.7453], ["Nb", 0.4817, 0.6168, 0.6452], ["O", 0.0738, 0.207, 0.8005], ["O", 0.1403, 0.916, 0.672], ["O", 0.4022, 0.4655, 0.7747], ["Nb", 0.6969, 0.5782, 0.9125], ["O", 0.3856, 0.9064, 0.7048], ["B", 0.28, 0.0846, 0.5154], ["O", 0.6802, 0.6908, 0.8685], ["O", 0.1652, 0.1691, 0.6664], ["O", 0.4855, 0.1586, 0.7352], ["O", 0.3093, 0.8506, 0.6053], ["O", 0.0335, 0.0203, 0.4152], ["O", 0.2959, 0.023, 0.5482], ["O", 0.5772, 0.9031, 0.8364], ["O", 0.9823, 0.5509, 0.9027], ["Nb", 0.5284, 0.764, 0.5022], ["O", 0.7502, 0.3177, 0.4114], ["O", 0.3535, 0.7044, 0.6712], ["O", 0.6236, 0.6268, 0.9939], ["Nb", 0.0311, 0.1677, 0.9192], ["O", 0.4964, 0.13, 0.5791], ["O", 0.6965, 0.9269, 0.6655], ["O", 0.4798, 0.2717, 0.9571], ["Nb", 0.1261, 0.6474, 0.9211], ["O", 0.4074, 0.8508, 0.7698], ["Nb", 0.7491, 0.4971, 0.4253], ["O", 0.1223, 0.1207, 0.9928], ["Nb", 0.1187, 0.1297, 0.4471], ["Nb", 0.3737, 0.7369, 0.7313], ["B", 0.3905, 0.3501, 0.9451], ["O", 0.7414, 0.6732, 0.4088], ["O", 0.4955, 0.6119, 0.7351], ["O", 0.3667, 0.2495, 0.67], ["O", 0.1333, 0.0468, 0.8568], ["O", 0.8218, 0.8959, 0.8811], ["O", 0.4931, 0.8023, 0.9655], ["Nb", 0.8083, 0.9762, 0.7034], ["Nb", 0.4547, 0.2578, 0.5467], ["O", 0.5027, 0.8823, 0.5434], ["O", 0.1666, 0.6884, 0.8202], ["O", 0.6194, 0.1215, 0.9924], ["O", 0.7658, 0.4875, 0.9559], ["O", 0.332, 0.0565, 0.6411], ["O", 0.4191, 0.8269, 0.4652], ["Nb", 0.4255, 0.9837, 0.8415], ["O", 0.3784, 0.3746, 0.388], ["O", 0.2998, 0.7932, 0.4118], ["O", 0.5695, 0.5036, 0.4111], ["O", 0.7577, 0.1005, 0.7355], ["O", 0.5131, 0.4614, 0.6616], ["O", 0.922, 0.0622, 0.6718], ["O", 0.8235, 0.7196, 0.8096], ["O", 0.071, 0.781, 0.8828], ["O", 0.6123, 0.7302, 0.651], ["Nb", 0.1344, 0.8729, 0.8442], ["O", 0.8729, 0.8684, 0.388], ["O", 0.5583, 0.405, 0.7324], ["O", 0.6159, 0.6479, 0.544], ["O", 0.2926, 0.9787, 0.9657], ["O", 0.2258, 0.2117, 0.414], ["O", 0.3527, 0.1899, 0.5097], ["O", 0.1571, 0.5832, 0.9696], ["B", 0.2876, 0.1615, 0.6585], ["O", 0.5735, 0.3718, 0.531], ["Nb", 0.9304, 0.4392, 0.8674], ["Nb", 0.7337, 0.8278, 0.8431], ["B", 0.3009, 0.3904, 0.7799], ["O", 0.7408, 0.5031, 0.4723], ["O", 0.1873, 0.1858, 0.9206], ["Nb", 0.3643, 0.0179, 0.754], ["O", 0.9875, 0.4941, 0.8214], ["O", 0.6643, 0.7852, 0.4808], ["O", 0.3097, 0.8573, 0.8483], ["O", 0.3139, 0.2723, 0.7916], ["O", 0.3755, 0.3824, 0.5683], ["O", 0.7708, 0.7306, 0.9332], ["O", 0.0408, 0.8857, 0.8016], ["O", 0.5385, 0.9093, 0.6207], ["B", 0.7628, 0.181, 0.7652], ["Nb", 0.8926, 0.8314, 0.7744], ["O", 0.7438, 0.9865, 0.9534], ["Nb", 0.8621, 0.8762, 0.9356], ["Nb", 0.0977, 0.5868, 0.7879], ["O", 0.8802, 0.8782, 0.9924], ["O", 0.9719, 0.9526, 0.7305], ["O", 0.8004, 0.9435, 0.8011]]}, "definitions": "The barrier for holes is the channel's valence edge less the insulator's, and that for electrons is the insulator's conduction edge less the channel's. By our own rule, the glass's valence edge passes over one filled level for every 20 anions, which in oxides usually puts it 0.2 to 0.7 eV under the highest, and with nitrogen can put it further. Its conduction edge passes over up to as many empty levels that are spread over fewer than ten atoms.", "notes_on_the_results": {"why_null": "Most of this design's stacks have no gap, so charge can cross their interfaces and pin the line-up. The mean barriers are left null, as are those of each stack with no gap."}, "run_times": ["r²SCAN and HSE06 on the channel's crystal in our DFT code (8 atoms): 26 s on 16 vCPUs (Intel Xeon).", "melt, quench and vibrations of the glass with PET-MAD, 6 runs (109 atoms): 901 to 1,886 s each on 4 vCPUs (AMD EPYC, Intel Xeon).", "r²SCAN relaxation of the glass in our DFT code, 6 runs (109 atoms): 312 to 1,096 s each on 16 vCPUs (AMD EPYC, Intel Xeon).", "levels of the glass in our DFT code, once with HSE06 and twice with dielectric-dependent PBE0, 6 runs (109 atoms): 533 to 771 s each on 16 vCPUs (AMD EPYC, Intel Xeon).", "melt and quench of the insulator on the channel with PET-MAD, 10 runs (219 atoms): 747 to 1,270 s each on 16 vCPUs (AMD EPYC, Intel Xeon).", "r²SCAN relaxation of the stack in our DFT code, 10 runs (219 atoms): 192 to 514 s each on 16 vCPUs (Intel Xeon)."]}